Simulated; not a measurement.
{"formula": "CH2CoO3", "space_group": "R-3", "property": "magnetic ground state among collinear orders", "method": {"name": "r²SCAN+U+rVV10 (U = 2.3 eV on Co)", "program": "dft", "known_error": "On oxides and halides with a U in our tests, it told rightly whether a magnet has a net moment or is an antiferromagnet in 158 of 184, missed measured ordered moments by 0.3 μB on average, and gave an order to 10 of 11 that really have none. Its competing phases and elements may have used one too. Put on one zero, their energies agreed within 0.13 meV per atom in nine of ten, but about one magnetic run in fifty ended in another state."}, "notes": ["The moments are spins alone, and a site's is that within a sphere whose radius is about 0.4 of its atom's shortest bond.", "A label such as O3 counts that element's sites, in the structure's order.", "In our tests on oxides, the gap in r²SCAN with a U missed measured ones by 0.5 eV on average, and was about as often too wide as too narrow."], "caution": "Some of these results are doubtful; see the notes after them.", "structure": {"cell": {"a": 11.57, "c": 11.535}, "sites": [["Co", "18f", 0.0579, 0.2121, 0.4127], ["H", "18f", 0.0763, 0.8775, 0.8359], ["H", "18f", 0.0643, 0.2518, 0.6401], ["C", "18f", 0.0045, 0.2276, 0.1589], ["O", "18f", 0.0007, 0.298, 0.0787], ["O", "18f", 0.0484, 0.1761, 0.5924], ["O", "18f", 0.0673, 0.4946, 0.903]], "relaxed_in": "r²SCAN+U+rVV10 (U = 2.3 eV on Co)", "starting_structure": "a measured one from the Crystallography Open Database"}, "values": {"magnetic_order": "ferrimagnetic", "kind_of_order_is_decided_in_this_method": false, "net_moment_μB_per_formula_unit": 1.0, "magnetisation_T": 0.16, "site_moments_μB": {"Co": [2.6, -2.6], "O3": [0.04, -0.03]}, "list_of_orders": [{"order": "spins opposed in 1/3 of the Co–Co pairs at 2.98 Å, none at 3.24 Å, 2/3 at 3.81 Å and all at 4.83 Å", "energy_meV_per_magnetic_atom": -10.3}, {"order": "the ground state's order (spins opposed in 2/3 of the Co–Co pairs at 2.98 Å, none at 3.24 Å, 2/3 at 3.81 Å and none at 4.83 Å)", "energy_meV_per_magnetic_atom": -10.1}, {"order": "spins opposed in 2/3 of the Co–Co pairs at 2.98 Å, 1/3 at 3.24 Å, 2/3 at 3.81 Å and 1/3 at 4.83 Å", "energy_meV_per_magnetic_atom": -9.7}, {"order": "spins opposed in 1/3 of the Co–Co pairs at 2.98 Å, 2/3 at 3.24 Å, 2/3 at 3.81 Å and all at 4.83 Å", "energy_meV_per_magnetic_atom": -9.6}, {"order": "parallel spins", "energy_meV_per_magnetic_atom": 0}, {"order": "spins opposed in all of the Co–Co pairs at 2.98 Å, none at 3.24 Å, none at 3.81 Å and all at 4.83 Å", "energy_meV_per_magnetic_atom": 0.6}]}, "ground_state": {"method": "r²SCAN+U+rVV10", "program": "dft", "energy_above_hull_meV_per_atom": 87}, "notes_on_the_results": {"notes": ["By their coarse meshes of k-points, the list's energies can be several meV off.", "The lowest calculated mixture of competing phases rests on the fitted energy of Co, with which that metal's compounds are usually off by 0.1 eV for each of its atoms, and seldom by over 0.3. Alloys and other metal-rich compounds of Co are left out in r²SCAN+U+rVV10, and one of them might lower the mixture.", "The magnetic order is undecided, since the lowest states are too close to rank with confidence. One of them has opposed spins and no net moment, and the values are for another. Spins are opposed in 2/3 of the Co–Co pairs at 2.98 Å and in none at 3.24 Å.", "No state is clearly lower than this one, of those found from 14 collinear starts. The list's distances and energies, per Co, are from rougher runs with fewer k-points, on the structure relaxed from parallel spins. With the full k-points, and relaxed only where that promised a gain, this state lies 10.1 meV per Co below parallel spins. Relaxing this order promised next to no gain, so its structure is the one to which the parallel start relaxed. The list leaves out further states, from −9.5 up.", "The electrons with a U may settle in several states, and this is the lowest that a search found in this cell."]}}